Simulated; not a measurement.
{"formula": "Tl2BiSbTe4", "space_group": "P2/m", "property": "Bader charges", "method": {"name": "r²SCAN+rVV10, with Bader's analysis of the density", "program": "our DFT code", "known_error": "In our tests on over 100 crystals, our DFT code's and VASP's mean charges of an element differed by 0.01 e in the median, and by about 0.3 e at most, in perchlorates, where our DFT code's match a calculation with all the electrons."}, "notes": ["A Bader charge is not an oxidation state: in a salt it's usually smaller, and in an alloy it also counts how the atoms share the space.", "Our own script averages the atoms' charges, and gives any maximum of the density on a bond between two like atoms of a non-metal or metalloid to those atoms.", "The values leave out spin–orbit coupling.", "The remaining notes are on the crystal's structure and ground state.", "Without spin–orbit coupling, the gap in r²SCAN+rVV10 of a compound of Pb, Bi or Po can be far wider than the real one, as it is in PbTe and Bi₂Te₃.", "With spin–orbit coupling a gap in r²SCAN+rVV10 is usually too narrow, so it needn't be nearer the real one than the gap without."], "structure": {"cell": {"a": 7.76, "b": 4.48, "c": 8.24, "beta": 108.25}, "sites": [["Tl", "1a", 0, 0, 0], ["Tl", "1e", 0.5, 0.5, 0], ["Bi", "1f", 0, 0.5, 0.5], ["Sb", "1g", 0.5, 0, 0.5], ["Te", "2m", 0.2461, 0, 0.7246], ["Te", "2n", 0.2642, 0.5, 0.2782]], "relaxed_in": "r²SCAN+rVV10", "starting_structure": "a calculated one from the Materials Project"}, "values": {"mean_charges_e": {"Tl": 0.44, "Bi": 0.81, "Sb": 0.66, "Te": -0.59}, "mean_basin_volumes_Å3": {"Tl": 31.3, "Bi": 26.9, "Sb": 26.0, "Te": 39.1}}, "ground_state": {"method": "r²SCAN+rVV10", "program": "our DFT code", "energy_above_hull_meV_per_atom": 2, "magnetic_order": "none"}, "run_times": {"this_property": ["Our DFT code, r²SCAN+rVV10 single point with Bader charges (8 atoms, 140 k-points): 34 s on 4 vCPUs (AMD EPYC)."]}}